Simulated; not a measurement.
{"formula": "C8H6ClN3O2S4", "space_group": "P-1", "property": "band gap", "method": {"name": "HSE06, without phonons or spin–orbit coupling, but for the values that name the coupling", "program": "dft", "known_error": ""}, "notes": ["Coordinates of k are in the reciprocal axes of the conventional cell."], "structure": {"cell": {"a": 8.06, "b": 9.029, "c": 9.727, "alpha": 112.28, "beta": 95.73, "gamma": 100.8}, "sites": [["C", "2i", 0.015, 0.2409, 0.1983], ["C", "2i", 0.0772, 0.6962, 0.8885], ["C", "2i", 0.1961, 0.5178, 0.9376], ["C", "2i", 0.2126, 0.224, 0.7751], ["C", "2i", 0.2384, 0.6235, 0.5268], ["C", "2i", 0.2463, 0.37, 0.9132], ["C", "2i", 0.2514, 0.6527, 0.086], ["C", "2i", 0.4715, 0.1514, 0.4366], ["H", "2i", 0.1705, 0.5287, 0.5587], ["H", "2i", 0.1794, 0.728, 0.5559], ["H", "2i", 0.2438, 0.5725, 0.4066], ["H", "2i", 0.3368, 0.095, 0.3839], ["H", "2i", 0.4497, 0.9379, 0.5939], ["H", "2i", 0.4855, 0.2124, 0.5591], ["O", "2i", 0.3411, 0.6542, 0.1963], ["O", "2i", 0.4379, 0.7912, 0.7959], ["N", "2i", 0.0906, 0.1867, 0.2676], ["N", "2i", 0.0999, 0.547, 0.8325], ["N", "2i", 0.266, 0.0958, 0.7726], ["S", "2i", 0.1692, 0.8204, 0.0787], ["S", "2i", 0.365, 0.3513, 0.0604], ["S", "2i", 0.3709, 0.1109, 0.9298], ["S", "2i", 0.4537, 0.6961, 0.6334], ["Cl", "2i", 0.106, 0.2118, 0.6084]], "relaxed_in": "r²SCAN+rVV10", "starting_structure": "a measured one from the Crystallography Open Database"}, "values": {"band_gap_eV": 2.13, "gap_type": "indirect, but nearly direct", "valence_top_at": "zone-boundary point k = (0, 0.5, 0)", "conduction_bottom_at": "zone-boundary point k = (0.5, −0.5, 0)", "least_direct_gap_eV": 2.15, "least_direct_gap_at": "zone-boundary point k = (0, 0.5, 0)", "band_gap_with_spin_orbit_eV": 2.13}, "ground_state": {"method": "r²SCAN+rVV10", "program": "dft", "energy_above_hull_meV_per_atom": 363, "band_gap_eV": 1.61, "magnetic_order": "none"}, "notes_on_the_results": {"notes": ["Spin–orbit coupling doesn't change the gap in r²SCAN on this structure, and so is taken not to change HSE06's.", "The remaining notes are on the crystal's structure and ground state.", "Its volume ends 5% smaller than in the measured structure from which it began. The calculation leaves out thermal and zero-point expansion."]}, "run_times": {"this_property": ["HSE06 single point with band energies (48 atoms, 18 k-points, bands at 6 k-points): 44 s on 32 vCPUs (Intel Xeon).", "r²SCAN single point, 2 runs (48 atoms): 16 s (18 k-points) and 44 s (80 k-points) on 16 vCPUs (Intel Xeon).", "r²SCAN single point with band energies, 2 runs (48 atoms, 18 k-points): 24 s (bands at 39 k-points) and 31 s (bands at 76 k-points) on 16 vCPUs (Intel Xeon).", "r²SCAN+SOC single point with band energies (48 atoms, 18 k-points, with a search for the band edges over many further k-points): 55 s on 16 vCPUs (Intel Xeon).", "Together these used 69 vCPU-minutes.", "Of these, the runs added for a study of the band edges with spin–orbit coupling (methods run: r²SCAN, r²SCAN+SOC) used 45 vCPU-minutes.", "A calculation may also rest on runs that weren't added for it."]}}